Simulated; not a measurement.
{"formula": "Ba2AuIn3Sn4", "space_group": "P-4m2", "property": "optical response and colour of a metal", "method": {"name": "r²SCAN", "program": "dft", "known_error": "In our tests on 21 metals, its reflectance near 633 nm missed the measured one by 4 percentage points in the median, but by 19 to 28 in copper, TiN and AuAl₂, and in an earlier test by 38 in VN."}, "notes": ["The spectrum is that of independent particles, without local fields or spin–orbit coupling. The free electrons' damping isn't calculated, but taken as 0.1 eV. The transitions between bands are smeared by 0.1 eV, and their lifetimes, which would smooth peaks and dips, are left out.", "A reflectance is a flat surface's at normal incidence, and the colour is that of its mirror reflection in daylight. They and ε are means over polarisations. The film is free-standing and has that mean ε, and the sunlight is AM1.5G. The sphere is far smaller than the wavelength, and a value for a range is a mean over photon energy. The dip is the lowest clear local minimum from 390 to 750 nm, and its place is only rough.", "The lowest plasmon is taken as the first energy at which ε₁ rises through zero with an ε₂ under 2, or under 5 if that zero is sharp. The strongest peak of energy loss can lie far higher. Over 8 eV ε₁ often grazes zero, so the plasmon can be many eV wide, and another zero could have counted. Its energy hasn't been tested against measurement.", "The remaining notes are on the crystal's structure and ground state.", "r²SCAN puts grey tin, the reference for Sn, about 0.1 eV per atom too far below white tin, the metal (against the real difference in Mehl et al., arXiv:2010.07168). So a metal's formation energy can be about 0.1 eV too high for each Sn atom, as our fit to measured intermetallics also finds, with a wide scatter. That changes its energy above the hull only where elemental Sn is a competing phase."], "structure": {"cell": {"a": 5.172, "c": 11.279}, "sites": [["Ba", "2g", 0, 0.5, 0.2356], ["Au", "1a", 0, 0, 0], ["In", "1b", 0.5, 0.5, 0], ["In", "2g", 0, 0.5, 0.6299], ["Sn", "1c", 0.5, 0.5, 0.5], ["Sn", "1d", 0, 0, 0.5], ["Sn", "2g", 0, 0.5, 0.8812]], "relaxed_in": "r²SCAN", "starting_structure": "a calculated one from the Alexandria database"}, "values": {"unscreened_plasma_energy_of_free_electrons_eV": 4.52, "least_unscreened_plasma_energy_over_polarisations_eV": 1.68, "polarisation_of_plasmon_and_onset": "across c", "lowest_plasmon_eV": 10.85, "interband_onset_eV": null, "reflectance_percent": {"450 nm": 57, "550 nm": 57, "633 nm": 59, "650 nm": 60}, "permittivity_at_633_nm": {"ε1": -3.5, "ε2": 23}, "dip_in_reflectance": {"wavelength_nm": 520, "reflectance_percent": 56}, "interband_ε2": {"0.5 eV": 46, "0.75 eV": 25, "1 eV": 20, "1.25 eV": 21, "1.5 eV": 26, "2 eV": 22, "3 eV": 16, "5 eV": 4.9}, "plasmonic_quality_−ε1/ε2_at_633_nm": 0.15, "colour_CIELAB": {"L*": 80, "a*": 2, "b*": 0, "C*": 2}, "sunlight_absorbed_by_an_opaque_piece_percent": 39, "daylight_through_a_10_nm_film_percent": 21, "width_of_hyperbolic_range_eV": 0.22, "absorption_of_a_small_sphere_in_water_um2_per_um3": {"400 to 700 nm": 14, "700 to 1350 nm": 4.7}, "mean_interband_ε2_from_800_to_2500_nm": 25}, "ground_state": {"method": "r²SCAN", "program": "dft", "energy_above_hull_meV_per_atom": 64, "magnetic_order": "none"}, "notes_on_the_results": {"notes": ["The free electrons' plasma energy is 4.52 eV (5.4 across c and 1.7 along c). The plasmon is given for light polarised across c, where the crystal conducts best. With the transitions between bands, the lowest plasmon lies at 10.85 eV, where that polarisation's ε₁ rises through zero and ε₂, with the free electrons' part, is 0.48.", "Up to 8 eV, the mean ε₂ of the transitions between bands has a local peak of 26 at 1.6 eV. For light polarised across c, the ε₂ of the transitions between bands is already over 1 at 0.3 eV, the lowest energy that is looked at, so no onset is given. A clear window, in which it stays under 1 just above the plasmon, is looked for only where the plasmon lies under 5 eV.", "At 633 nm, by axis, ε is −5.5 + 20i across c and 0.50 + 29i along c.", "The absorption of a small sphere of it in water has no strong, clear peak between 0.5 and 5 eV, but rises to 109 μm² per μm³ by 5 eV. The sphere's plasmon needs ε₁ near −3.5 and a small ε₂.", "From 0.72 eV to 0.94 eV the crystal is hyperbolic: ε₁ is negative for one polarisation and positive for another, and in both larger in size than ε₂. The loss matters least at 0.80 eV, where ε is −45 + 34i across c and 17 + 12i along c. Its lower end is set by the positive ε₁, and just beyond it ε is 13 + 13i along c. Its upper end is set by the negative ε₁, and just beyond it ε is −25 + 26i across c."]}, "run_times": {"this_property": ["r²SCAN single point with independent-particle optics (10 atoms, 196 k-points, 98-point k-mesh for the optics, 161 bands, k·p interpolation between the k-points): 5.1 min on 4 vCPUs (Intel Xeon)."]}}